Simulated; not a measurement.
{"subject": "Segregation of C in place of Si to the coincidence interface of tetragonal MoSi2(110) with Ti(0001)", "series": ["Guests in place of Si at the coincidence interface of tetragonal MoSi2(110) with Ti(0001), in which the guest changes", "C in place of Si at the interfaces of MoSi2 (C11b), in which the other material or the faces that meet changes"], "method": "Plane-wave PAW r²SCAN, at a cutoff of 450 eV, with no spin–orbit coupling, zero-point energy or entropy. The periodic cell has 108 sites and one guest for every 0.71 nm² of the interface, 9.0 Å from its images. Its size is fixed, and its second interface, whose atoms are held, is 13.5 Å away across the MoSi2. The learned potential PET-MAD proposed forms at the interface from 62 starts. r²SCAN relaxed 8 of those forms, mostly the likeliest to be lowest. The perfect crystal, in a cell of 81 sites, was searched likewise. Throughout, the perfect crystal included, the guest replaces one Si atom. It may prefer another sort of site, which isn't compared here. A guest beside a vacancy wasn't tried, and a large one may lie lower there. Nor was it tried on the sites of the Ti or inside that, where it may lie lower. Relaxations ran to 0.015 eV/Å, looser than the program's default, on 6 k-points with a Gaussian smearing of 0.25 eV. Each energy is a single point on 35 k-points, at a smearing of 0.15 eV, with a search for lower electronic states, extrapolated to no smearing. In those the program solves a few k-points and interpolates to the rest, which isn't its default, and the search's trials take a coarser mesh. The other cells' meshes are about as dense. The other methods are such single points on r²SCAN's lowest structures, scaled to their own volume of MoSi2: PBEsol (390 eV, lengths × 0.9978) and RPBE (390 eV, lengths × 1.0101). Neighbours are an element's atoms up to 1.25 times as far as its nearest. A Bader charge is left out where the program warned that the basins are ill-defined. A segregation energy is a form's energy less that of the guest's lowest form in the perfect crystal, so a negative one means that the interface binds it. The perfect crystal's lowest form was also relaxed in r²SCAN in a cell of 432 sites. That changes its lowest energy by -0.02 eV in r²SCAN, -0.01 eV in PBEsol and -0.01 eV in RPBE, and the segregation energies count from there. Whether the guest would dissolve or precipitate isn't tested.", "known_errors": "In our tests on 6 cases at interfaces, twice the area moved the lowest segregation energy by 0.04 eV on average (8% of the mean size, and at most 0.11 eV), and the change in the work of separation by 0.07 eV on average (8% of the mean size, and at most 0.18 eV). Harder searches on other potentials found a form over 0.05 eV lower, in the bulk or at the interface, in none of 20 random cases, and on the faces in 4 of 20. None of those tests had a compound wire or SiO2. In MoSi2 and WSi2 a defect's energy can converge slowly with the cell's size. So a weak binding's sign may differ at a lower coverage. ", "lab_check": "Too few measurements could be compared to pass or fail our segregation energies at interfaces. Against the only one, a loosely measured enthalpy at Al's interface with Al₂O₃, r²SCAN bound the guest too weakly, by 57% of the measured size.", "clean_interface": {"method": "r²SCAN", "surface_cells_of_wire_and_partner": [4, 9], "angle_between_their_shortest_lattice_vectors_deg": 0.1, "wire_strain_percent": 0, "partner_principal_strains_percent": [2.8, 2.5], "wire_thickness_A": 13.5, "partner_thickness_A": 9.2, "wire_atoms_in_a_full_layer": 12, "wire_atoms_added_at_the_interface": 0, "wires_outer_layers": [{"atoms": 12, "spacing_from_the_partners_first_layer_A": 2.31}], "pairs_across_the_interface": {"Mo-Ti": {"shortest_A": 2.55, "within_3.77_A": {"pairs_per_nm2": 26.8, "mean_A": 3.3}}, "Si-Ti": {"shortest_A": 2.43, "within_3.25_A": {"pairs_per_nm2": 24.0, "mean_A": 2.73}}}, "work_of_separation_J_m2": 3.98, "work_of_parting_one_layer_within_the_wire_J_m2": 3.75, "found_by": "learned potentials' searches over translations and the number of the wire's formula units, with the lowest forms relaxed in r²SCAN. The orientation and termination were chosen, and the interface was kept sharp."}, "doubts": ["Some of these results are doubtful; see the notes after them."], "in_the_perfect_crystal": [{"form": "in place of Si", "r²SCAN": {"site_without_the_guest": {"neighbours": "9 Si at a mean 2.88 Å and 5 Mo at a mean 2.60 Å", "Voronoi_volume_A3": 13.4}, "guest_off_that_site_A": 0.59, "guest_to_neighbours_A": {"Si": [2.06], "Mo": [2.32, 2.32, 2.32, 2.32]}, "guest_Voronoi_volume_A3": 12.5, "largest_move_of_the_host_A": 0.07, "guest_Bader_charge_e": -1.3}}], "at_the_interface": [{"form": "in place of Si, 0.3 Å from the plane", "such_places_per_nm2": 2.82, "r²SCAN": {"site_without_the_guest": {"neighbours": "4 Si at a mean 2.65 Å, 4 Mo at a mean 2.64 Å and 3 Ti at a mean 2.84 Å", "Voronoi_volume_A3": 14.1}, "guest_off_that_site_A": 1.22, "guest_to_neighbours_A": {"Si": [1.9], "Ti": [2.17, 2.17, 2.2], "Mo": [2.34, 2.38]}, "guest_Voronoi_volume_A3": 12.1, "largest_move_of_the_host_A": 0.2, "segregation_energy_eV": -2.34}}, {"form": "in place of Si, 1.4 Å from the plane (the tightest site)", "such_places_per_nm2": 1.41, "r²SCAN": {"site_without_the_guest": {"neighbours": "4 Mo at a mean 2.57 Å, 6 Si at a mean 2.69 Å and 1 Ti at a mean 2.43 Å", "Voronoi_volume_A3": 12.7}, "guest_off_that_site_A": 0.55, "guest_to_neighbours_A": {"Ti": [2.0], "Mo": [2.07, 2.36, 2.36], "Si": [2.12, 2.64]}, "guest_Voronoi_volume_A3": 10.9, "largest_move_of_the_host_A": 0.56, "segregation_energy_eV": -2.17}}, {"form": "in place of Si, 1.4 Å from the plane", "such_places_per_nm2": 1.41, "r²SCAN": {"site_without_the_guest": {"neighbours": "4 Mo at a mean 2.56 Å, 6 Si at a mean 2.70 Å and 1 Ti at a mean 2.44 Å", "Voronoi_volume_A3": 12.7}, "guest_off_that_site_A": 0.57, "guest_to_neighbours_A": {"Ti": [2.01], "Mo": [2.07, 2.33, 2.33], "Si": [2.1]}, "guest_Voronoi_volume_A3": 10.9, "largest_move_of_the_host_A": 0.56, "segregation_energy_eV": -2.15}}, {"form": "in place of Si, 0.3 Å from the plane", "such_places_per_nm2": 2.82, "r²SCAN": {"site_without_the_guest": {"neighbours": "4 Mo at a mean 2.64 Å, 4 Si at a mean 2.65 Å and 3 Ti at a mean 2.86 Å", "Voronoi_volume_A3": 14.2}, "guest_off_that_site_A": 1.23, "guest_to_neighbours_A": {"Si": [1.9], "Ti": [2.16, 2.21, 2.21], "Mo": [2.34, 2.37]}, "guest_Voronoi_volume_A3": 12.2, "largest_move_of_the_host_A": 0.22, "segregation_energy_eV": -2.03}}, {"form": "in place of Si, 0.3 Å from the plane", "such_places_per_nm2": 1.41, "r²SCAN": {"site_without_the_guest": {"neighbours": "4 Mo at a mean 2.64 Å, 4 Si at a mean 2.67 Å and 3 Ti at a mean 2.84 Å", "Voronoi_volume_A3": 14.2}, "guest_off_that_site_A": 1.24, "guest_to_neighbours_A": {"Si": [1.97], "Ti": [2.16, 2.16, 2.16], "Mo": [2.35, 2.35]}, "guest_Voronoi_volume_A3": 12.1, "largest_move_of_the_host_A": 0.17, "segregation_energy_eV": -1.97}}, {"form": "in place of Si, 0.3 Å from the plane (the roomiest site)", "such_places_per_nm2": 1.41, "r²SCAN": {"site_without_the_guest": {"neighbours": "4 Mo at a mean 2.63 Å, 4 Si at a mean 2.67 Å and 3 Ti at a mean 2.87 Å", "Voronoi_volume_A3": 14.2}, "guest_off_that_site_A": 1.23, "guest_to_neighbours_A": {"Si": [1.98], "Ti": [2.16, 2.16, 2.2], "Mo": [2.35, 2.35]}, "guest_Voronoi_volume_A3": 12.2, "largest_move_of_the_host_A": 0.19, "segregation_energy_eV": -1.7}}], "lowest_form": {"segregation_energy_eV": {"r²SCAN": -2.34, "PBEsol": -2.03, "RPBE": -2.08}, "agreement": "The methods agree on the sign. In r²SCAN, PBEsol and RPBE the interface binds the guest. They span 0.31 eV, or 13% of the largest."}, "cohesion": {"method": "The cell is parted between its two materials by 13 Å of vacuum, with a dipole correction, and relaxed. The change in the work of separation is the guest's energy on the faces less that in its lowest form at the interface (Rice and Wang's measure), so a positive one strengthens it and a negative one embrittles it. This is ideal brittle parting, with no plasticity, and it matters only as far as the guest gathers there. r²SCAN relaxed 2 of the potential's forms on the faces. The two materials stay joined at the cell's second interface.", "lab_check": "This sort missed its lab check, of the sign of a guest's effect on adhesion. With the guest in the lowest form that counted on either face, r²SCAN (in some cases r²SCAN+rVV10) had the right sign in 12 of 13 cases where it lowers a measured adhesion, and in 6 of 11 where it raises one (3 of 11 before we found values on oxides' faces unsound, and stopped counting them). With the guest kept on the wire's face those were 9 of 13 and 9 of 11. Most of the measurements are loose, and a bare face can be far more reactive than a real one.", "doubts": ["Some of these results are doubtful; see the notes after them."], "with_the_guest_on_the_face_of_the_wire": {"form": "in place of Si, in the outermost plane of the face of MoSi2", "r²SCAN": {"site_without_the_guest": {"neighbours": "4 Si at a mean 2.61 Å and 4 Mo at a mean 2.61 Å"}, "guest_off_that_site_A": 0.98, "guest_to_neighbours_A": {"Si": [1.85], "Mo": [2.12, 2.12, 2.25]}, "largest_move_of_the_host_A": 0.3, "guest_Bader_charge_e": -1.7, "change_in_work_function_eV": 0.11, "segregation_energy_eV": -1.55}, "change_in_work_of_separation_eV_per_guest": {"r²SCAN": 0.79, "PBEsol": 0.72, "RPBE": 0.56}, "at_this_coverage": {"r²SCAN": {"J_m2": 0.18, "percent_of_the_clean_work": 4.5}}, "agreement": "The methods agree on the sign. In r²SCAN, PBEsol and RPBE it raises the work of this parting, which isn't the easiest. They span 0.23 eV, or 29% of the largest."}, "with_the_guest_on_the_face_of_the_other_material": {"form": "0.2 Å beyond the outermost plane of the face of Ti, with one Si site left empty on the other face", "r²SCAN": {"site_without_the_guest": {"neighbours": "4 Si at a mean 2.61 Å and 4 Mo at a mean 2.61 Å"}, "guest_to_neighbours_A": {"Ti": [1.99, 2.01, 2.1, 2.21, 2.25]}, "largest_move_of_the_host_A": 0.65, "change_in_work_function_eV": 0.08, "segregation_energy_eV": -3.33}, "change_in_work_of_separation_eV_per_guest": {"r²SCAN": -0.99, "PBEsol": -1.02, "RPBE": -1.02}, "at_this_coverage": {"r²SCAN": {"J_m2": -0.22, "percent_of_the_clean_work": -5.6}}, "agreement": "The methods agree on the sign. In r²SCAN, PBEsol and RPBE it lowers the work of separation of the interface. They span 0.03 eV, or 3% of the largest."}, "notes_on_the_results": {"doubts": ["In r²SCAN, PBEsol and RPBE, on the faces, the cell without the guest is magnetic, and the guest can change its moments.", "The clean MoSi2 parts more easily within itself, so this isn't where the joint would break, and its own atoms may also gain by staying on the other face."]}}, "structure": {"about": "The lowest form at the interface, relaxed in r²SCAN, in Å, from the guest outwards. The interface is normal to z.", "cell": [[9.035, 0.0, 0.0], [4.496, 7.837, 0.0], [-0.394, -0.228, 22.774]], "atoms": "C 0.00 0.00 0.00; Si 1.28 -0.79 -1.15; Ti -0.19 1.71 1.32; Ti 1.45 -0.86 1.36; Ti -1.55 -0.73 1.38; Mo -0.91 -1.97 -0.89; Mo 1.26 1.82 -0.87; Si -3.13 -0.69 -0.78; Si 0.13 1.20 -3.09; Si -0.94 3.15 -0.77; Si 0.12 -1.39 -3.16; Si 1.30 -3.29 -0.72; Si 3.52 0.51 -0.76; Ti 2.95 1.83 1.47; Ti -0.09 -3.48 1.54; Mo -2.13 -0.11 -3.16; Mo -3.32 1.93 -0.75; Mo 2.45 -0.09 -3.13; Ti -3.09 1.76 1.78; Ti 1.37 0.90 3.69; Ti -0.12 -1.67 3.74; Ti -1.60 0.89 3.79; Si -2.11 2.47 -2.97; Si 2.41 2.50 -3.06; Si -2.07 -2.70 -3.16; Si -3.21 -3.34 -1.10; Si 2.43 -2.72 -3.09; Ti -3.09 -3.43 1.34; Si 3.49 3.24 -0.71; Ti -4.61 -0.73 1.44; Mo 0.13 3.81 -3.12; Ti 2.88 -1.67 3.70; Ti -0.13 3.52 3.63; Ti -3.13 -1.66 3.66; Si -0.98 0.55 -5.36; Si -4.35 -1.39 -3.09; Si 1.31 -0.75 -5.37; Si 4.69 1.22 -3.02; Ti 4.31 0.90 3.80; Mo 1.29 1.85 -5.36; Mo -0.95 -2.07 -5.38; Ti 2.86 3.53 3.75; Mo -5.45 -2.06 -0.89; Ti 1.30 -0.82 6.03; Ti -0.14 1.80 5.96; Si -3.21 -0.74 -5.34; Si -0.97 3.16 -5.36; Ti -1.62 -0.84 6.08; Si 1.29 -3.38 -5.34; Si 3.56 0.55 -5.36; Mo -3.23 1.87 -5.35; Mo 4.66 3.83 -3.06; Ti -0.16 -3.34 6.10; Ti 2.87 1.80 6.09; Ti -3.22 1.79 6.10; Si -3.23 -3.38 -5.38; Si 3.56 3.17 -5.34; Ti -6.21 -3.50 1.47; Ti -3.14 -3.38 5.96; Ti -4.66 -0.77 6.07; Si 0.18 1.21 -7.64; Si 0.17 -1.42 -7.61; Ti 5.84 3.58 3.81; Mo -2.08 -0.11 -7.62; Mo -5.48 -2.06 -5.37; Mo 2.44 -0.11 -7.61; Si -2.09 2.50 -7.61; Si -2.08 -2.72 -7.62; Si 2.41 2.50 -7.64; Ti 1.26 0.98 8.26; Si 2.46 -2.72 -7.64; Ti -1.65 1.00 8.31; Mo 0.16 3.81 -7.64; Ti -0.19 -1.66 8.48; Ti -0.20 3.57 8.02; Ti 2.82 -1.71 8.26; Si -4.35 -1.43 -7.64; Si 4.71 1.21 -7.60; Ti -3.21 -1.70 8.32; Ti -6.18 -3.39 5.97; Ti 2.76 3.59 8.32; Ti 4.30 0.95 8.47; Mo 4.68 3.81 -7.62; Si 1.35 -0.75 -9.82; Si -0.95 0.54 -9.90; Mo -0.96 -2.09 -9.85; Mo 1.31 1.85 -9.91; Si -3.20 -0.78 -9.91; Si 3.55 0.52 -9.82; Si -0.94 3.16 -9.98; Mo -3.18 1.86 -9.85; Si -0.18 0.88 10.49; Si 1.33 -3.39 -9.90; Ti 5.88 3.59 8.31; Mo 2.06 -0.35 10.70; Si 2.08 2.21 10.49; Mo -2.47 -0.35 10.68; Si 3.56 3.15 -9.91; Si -3.21 -3.39 -9.98; Si -2.53 2.23 10.51; Si -0.18 -1.65 10.91; Si 2.01 -2.90 10.49; Mo -0.21 3.57 10.57; Si -2.39 -2.93 10.51; Mo -5.46 -2.08 -9.91; Si -4.74 -1.60 10.49; Si 4.30 0.95 10.91; Mo 4.31 3.56 10.68"}, "notes_on_the_results": {"doubts": ["Some forms at the interface were set aside, since their host stayed below the clean cell's energy without the guest. So that cell isn't its own lowest form.", "A form at the interface that relaxed about 1.8 eV lower isn't counted, since in it the host took a lower form of its own, whose gain isn't in that figure."]}, "run_times": ["relaxations with the learned potential PET-MAD, which propose the guest's sites, 3 runs (81 to 108 atoms): 62 to 243 s each on 16 vCPUs (AMD EPYC).", "r²SCAN relaxation, 18 runs (81 to 108 atoms): 51 to 789 s each on 8 vCPUs (AMD EPYC, AMD EPYC 9755, Intel Xeon).", "r²SCAN single point, with a search for lower electronic states, in the DFT code, 11 runs (81 to 108 atoms): 231 to 2,992 s each on 8 vCPUs (AMD EPYC, Intel Xeon).", "PBEsol stresses of the perfect crystal, for its lattice, in the DFT code (3 atoms): 20 s on 16 vCPUs (AMD EPYC).", "PBEsol single point, with a search for lower electronic states, in the DFT code, 6 runs (81 to 108 atoms): 141 to 1,229 s each on 8 vCPUs (AMD EPYC, Intel Xeon).", "RPBE stresses of the perfect crystal, for its lattice, in the DFT code (3 atoms): 19 s on 16 vCPUs (AMD EPYC).", "RPBE single point, with a search for lower electronic states, in the DFT code, 6 runs (81 to 108 atoms): 165 to 644 s each on 8 vCPUs (AMD EPYC, Intel Xeon).", "r²SCAN relaxation, in which at least one calculation stopped for want of memory, 4 runs: 247 to 512 s each on 8 vCPUs (AMD EPYC, AMD EPYC 9755, Intel Xeon).", "r²SCAN relaxation (108 atoms): 30 s on one H200.", "r²SCAN relaxation, 3 runs (108 atoms): 768 to 1,462 s each on 16 vCPUs (AMD EPYC, Intel Xeon, Intel Xeon 6975P-C).", "r²SCAN single point, with a search for lower electronic states, in the DFT code (108 atoms): 89 s on one H200.", "r²SCAN single point, with a search for lower electronic states, in the DFT code, 2 runs (108 atoms): 2,566 to 3,969 s each on 16 vCPUs (AMD EPYC 9755, Intel Xeon 6975P-C).", "PBEsol single point, with a search for lower electronic states, in the DFT code, 4 runs (108 to 432 atoms): 22 to 60 s each on one H100.", "PBEsol single point, with a search for lower electronic states, in the DFT code (108 atoms): 1,195 s on 16 vCPUs (Intel Xeon).", "RPBE single point, with a search for lower electronic states, in the DFT code, 4 runs (108 to 432 atoms): 31 to 69 s each on one H100.", "RPBE single point, with a search for lower electronic states, in the DFT code (108 atoms): 1,004 s on 16 vCPUs (AMD EPYC).", "rev-vdW-DF2 stresses of the perfect crystal, for its lattice, in the DFT code (3 atoms): 36 s on 16 vCPUs (Intel Xeon).", "rev-vdW-DF2 single point, with a search for lower electronic states, in the DFT code, 2 runs (81 atoms): 114 to 119 s each on 8 vCPUs (AMD EPYC).", "r²SCAN relaxation (432 atoms): 15 s on one H100.", "r²SCAN single point, with a search for lower electronic states, in the DFT code, 2 runs (432 atoms): 69 to 104 s each on one H100.", "rev-vdW-DF2 single point, with a search for lower electronic states, in the DFT code, 2 runs (432 atoms): 28 to 34 s each on one H100."]}